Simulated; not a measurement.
{"subject": "A step of wet etching: the Ga–O bond of Ga(OH)₂(H₂O)–OSn(OH)₃, attacked in water by F⁻, with 3 further water molecules", "context": "The cluster is a free molecule that stands for one site of an oxide of In, Ga, Zn or Sn, such as IGZO or ITO, with no lattice to hold it. A metal starts with at most four neighbours here, fewer than it has in many solids, and so may react far more easily than its film. Its levels include its uptake of water, which is taken to be fast, so they aren't like for like with a nonmetal's. It can take up only the case's own few waters, which it shares with any second metal, so it may still have too few. The etchant is met in ammonium fluoride and buffered HF. Clusters and etchants are crossed systematically, so this needn't be a workable etch, and one step's rate isn't a film's etch rate.", "cluster_smiles": "[OH][Sn]([OH])([OH])[O:2][Ga:1]([OH])([OH])<-[OH2]", "etchant_smiles": "[F-:3]", "numbered_atoms": "1 is the centre, 2 leaves it, and 3 or an atom like it attacks. Protons on N, O, S and halogens are free to move, so the names are of the starting forms.", "total_charge": -1, "method": {"search": "A learned potential (OrbMol-v2), with a correction for the solvent that we fitted to DFT, searched at random for the complexes, intermediates and saddles, with protons passing directly or by way of the other molecules. It kept only paths on which the named etchant breaks the named bond, though a water may bind the centre too, and which leave the cluster's other bonds whole. So an attack by another of the molecules, on another bond or on a capping group may be faster. It also left out structures with a further bridge to a metal, which can be much lower. Most of that search ran on a quicker network that we taught to copy the potential, which then refined the lowest. A second search tried more of the waters on each metal, and other ways of sharing them and their protons, at the minima and saddles of the likelier paths, and a third did so again at those that then seemed to decide the barrier. DFT converged those that seemed clearly lower, and ωB97M-V chose among them. B3LYP-D4 binds each of a metal's ligands about 10 kJ/mol more weakly than ωB97M-V. That, and its liking for H₃O⁺, were then allowed for in choosing those forms, the paths and the side wells. All structures are closed shells, so no path by way of radicals, or of the solid's own electrons and holes, was searched.", "structures_and_vibrations": "B3LYP-D4 in PySCF, in a C-PCM continuum of water with SMD's radii (but at least 2 Å for metals), then converged the lowest candidates, followed each saddle downhill to both its ends by relaxations in short steps, and gave the vibrations, by differences of its forces. Its basis is def2-SVP on H to F, and def2-TZVP on heavier atoms without the main groups' f functions, with diffuse functions on N, chalcogens and halogens. Every structure, vibration and energy here is from DFT or beyond. ", "energies": "Final energies are single points by PySCF, in the def2-TZVPD basis with density fitting, in SMD's continuum of water at 25 °C, with SMD18's radii for Br and I and at least 2 Å for each metal. Elements past Kr have def2's scalar-relativistic core potentials, and there is no other relativity, no spin–orbit coupling and no counterpoise correction. The second continuum is C-PCM, with 1.2 times the van der Waals radii (1.32 Å for H, and at least 2.4 Å for metals) and no surface tensions. The values in a vacuum are on the same structures. There most ions with two or more negative charges don't bind their last electrons, which only the basis holds in. CCSD(T) is a composite estimate of its basis limit in a vacuum, with ωB97M-V's solvation energy added: Hartree–Fock in quadruple zeta, MP2's correlation extrapolated from triple and quadruple zeta (both by PySCF), and Psi4's DLPNO-CCSD(T) less its local MP2 in triple zeta, with its normal cut-offs, but for a tight one on pairs and looser ones on triples. The bases are jun-cc-pV(n+d)Z for H, B to F and Al to Cl, cc-pwCVnZ for the d block, and aug-cc-pwCVnZ less its highest diffuse shell for the heavier p block, with core potentials from Cu on. The d block's outer cores and the heavier p block's d shells are correlated, and other cores are frozen. On 14 small reactions of ours, the local approximation was 0.014 eV (0.6% of their mean size) from canonical CCSD(T) on average, and at most 0.04 eV (3%), and bound every complex a little too weakly.", "charges_and_bond_orders": "Charges, Wiberg's bond orders (both in intrinsic atomic orbitals) and frontier levels are ωB97M-V's in SMD. Atoms are numbered by their lines in that point's own structure, and angles are in degrees.", "free_energies": "A free energy adds to each method's energy the zero-point and thermal terms of a rigid rotor and harmonic oscillator, with Grimme's free-rotor entropy for soft modes, at 1 mol/L. Each state is the lowest arrangement that was found for it, with no symmetry number or entropy of conformers, so values are for one bond. Changes of conformer and of hydrogen bonds, the moves of protons away from an intermediate's centre or within the reactants' and products' complexes, and a metal's uptake of water are all taken to be fast.", "barriers_and_rates": "The barrier is the largest rise in free energy along the path, from the separate reactants, their complex, or any intermediate that is reached before that rise's top. B3LYP-D4, with estimated thermal terms, judges which minima off the path are so reached. But where such a minimum seemed deep enough to raise the barrier, and its way in lay within about 30 kJ/mol of that top, ωB97M-V at 25 °C settles it for all methods. Every method's barrier is along the path that is lowest by ωB97M-V, which needn't be its own lowest. Rates are Eyring's, with no tunnelling or recrossing. The continuum is that of pure water at 25 °C at every temperature, which is a rough stand-in for a hot or concentrated bath, and its own entropy is counted in the energy. Bringing molecules together costs a gas's entropy here, so a barrier from the separate reactants probably grows too fast with temperature, by roughly 15 kJ/mol in 100 K, and these rates give no reliable activation energy."}, "known_errors": "These calculations missed their check against measurements, in every method. On 31 measured rates of molecules in water, ωB97M-V's barriers are 13 kJ/mol (17%) off on average, which is over a hundredfold in rate. It orders 49 of 53 clearly different pairs of molecules' rates rightly, but its differences are about as far off as the measured ones are large. Against 19 etch rates of Si, Ge and their compounds, each taken as one site's barrier, it's 27 kJ/mol (30%) off, and orders only 16 of 21 clear pairs rightly, so it doesn't predict selectivities. Its 22 activation energies are 30 kJ/mol (51%) too low on average. No molecule tested an oxidation, fluoride's attack on Si, or any bond of Si or Ge but Si–O, and nothing tested HfO₂, ZrO₂, a low-k film or any III–V compound but AlN. For metals, ωB97M-V's barriers are 15 kJ/mol (29%) too low on average for eight exchanges on dissolved Al and Ga. Against nine etch rates of metals' oxides they are 44 (54%) too low, and order only 8 of 14 clear pairs rightly. In our own tests, three new searches in place of the one, with an earlier and less thorough way of following them up, moved 102 barriers by 4 kJ/mol (6%) on average, 13 of them by over 10, and by at most 26. Converging and vibrating the structures again in a triple-zeta basis on every atom moved 21 smaller cases' barriers by 1.2 kJ/mol (1.4%) on average, and by at most 4. The forces leave out the grid's response. Adding it, on a finer grid, moved 34 structures' free energies by 0.3 kJ/mol on average (0.4% of a typical barrier), and by at most 3.", "separate_reactants": {"about": "The zero of every level is the cluster alone at 1 mol/L, and the etchant together with its waters at 1 mol/L, each in the continuum. Its metal has taken up no more water there, so the other levels include any that it then binds.", "cluster": {"centre": "Ga2", "centre's_charge": 1.39, "centre's_neighbours": [{"atoms": "Ga2–O5", "group": "O(Sn), which leaves", "length_ang": 1.844, "bond_order": 0.67, "charge": -1.02, "hydrogen_bonds_accepted": 0}, {"atoms": "Ga2–O1", "group": "OH", "length_ang": 1.831, "bond_order": 0.7, "charge": -0.94, "hydrogen_bonds_accepted": 0, "angle_from_the_leaving_atom": 111}, {"atoms": "Ga2–O3", "group": "OH", "length_ang": 1.832, "bond_order": 0.7, "charge": -0.94, "hydrogen_bonds_accepted": 0, "angle_from_the_leaving_atom": 116}, {"atoms": "Ga2–O4", "group": "OH₂", "length_ang": 2.006, "bond_order": 0.39, "charge": -0.7, "hydrogen_bonds_accepted": 0, "angle_from_the_leaving_atom": 103}], "highest_filled_eV": -10.922, "lowest_empty_eV": -0.224}, "etchant_with_its_waters": {"molecules": "F⁻ + 3 H₂O", "highest_filled_eV": -11.043, "imaginary_modes_counted_as_real_per_cm": ["44i"]}}, "mechanism": "binding first: the metal takes a new group, beside its waters or in place of one, and the bond breaks afterwards", "lowest_path_found": [{"point": "the reactants' complex", "molecules": "GaSnH₁₁O₉ + F⁻ + H₂O", "free_energy_at_25_C_kJ_per_mol": {"ωB97M-V": -64.2, "PBE0-D3(BJ)": -57.0, "r²SCAN-D4": -77.8, "LC-ωPBE-D3(BJ)": -58.0, "ωB97M-V in C-PCM": -85.5}, "energy_without_thermal_terms_by_ωB97M-V_kJ_per_mol": -149.8, "centre": "Ga6", "centre's_charge": 1.39, "centre's_neighbours": [{"atoms": "Ga6–O5", "group": "OH(Sn), which leaves", "length_ang": 1.923, "bond_order": 0.48, "charge": -0.84, "hydrogen_bonds_accepted": 0}, {"atoms": "Ga6–O7", "group": "OH", "length_ang": 1.83, "bond_order": 0.73, "charge": -0.93, "hydrogen_bonds_accepted": 0, "angle_from_the_leaving_atom": 112}, {"atoms": "Ga6–O8", "group": "OH", "length_ang": 1.86, "bond_order": 0.62, "charge": -0.89, "hydrogen_bonds_accepted": 1, "angle_from_the_leaving_atom": 104}, {"atoms": "Ga6–O9", "group": "OH", "length_ang": 1.86, "bond_order": 0.62, "charge": -0.89, "hydrogen_bonds_accepted": 1, "angle_from_the_leaving_atom": 96}]}, {"point": "saddle 1", "what": "Between the two ends of its descents, Ga6–F10 forms and H25 moves from F10 to O13.", "unstable_mode_per_cm": "103i", "that_mode_mostly_changes": ["Ga6–F10"], "free_energy_at_25_C_kJ_per_mol": {"ωB97M-V": -48.7, "PBE0-D3(BJ)": -35.9, "r²SCAN-D4": -64.1, "LC-ωPBE-D3(BJ)": -38.2, "ωB97M-V in C-PCM": -70.3}, "energy_without_thermal_terms_by_ωB97M-V_kJ_per_mol": -138.5, "centre": "Ga6", "centre's_charge": 1.33, "centre's_neighbours": [{"atoms": "Ga6–O5", "group": "OH(Sn), which leaves", "length_ang": 1.947, "bond_order": 0.45, "charge": -0.84, "hydrogen_bonds_accepted": 0}, {"atoms": "Ga6–O7", "group": "OH", "length_ang": 1.84, "bond_order": 0.7, "charge": -0.94, "hydrogen_bonds_accepted": 0, "angle_from_the_leaving_atom": 114}, {"atoms": "Ga6–O8", "group": "OH", "length_ang": 1.879, "bond_order": 0.61, "charge": -0.91, "hydrogen_bonds_accepted": 1, "angle_from_the_leaving_atom": 100}, {"atoms": "Ga6–O9", "group": "OH", "length_ang": 1.87, "bond_order": 0.6, "charge": -0.89, "hydrogen_bonds_accepted": 1, "angle_from_the_leaving_atom": 108}, {"atoms": "Ga6–F10", "group": "F", "length_ang": 2.509, "bond_order": 0.15, "charge": -0.66, "hydrogen_bonds_accepted": 1, "angle_from_the_leaving_atom": 79}], "other_changing_bonds": [{"atoms": "F10–H25", "length_ang": 1.263, "bond_order": 0.3}, {"atoms": "O13–H25", "length_ang": 1.109, "bond_order": 0.53}]}, {"point": "intermediate 1", "what": "an intermediate with the bond whole, and a new group other than water on the metal", "molecules": "GaSnH₁₁O₉F⁻ + H₂O", "free_energy_at_25_C_kJ_per_mol": {"ωB97M-V": -81.8, "PBE0-D3(BJ)": -63.7, "r²SCAN-D4": -94.1, "LC-ωPBE-D3(BJ)": -66.7, "ωB97M-V in C-PCM": -105.3}, "energy_without_thermal_terms_by_ωB97M-V_kJ_per_mol": -177.0, "centre": "Ga6", "centre's_charge": 1.34, "centre's_neighbours": [{"atoms": "Ga6–O5", "group": "OH(Sn), which leaves", "length_ang": 1.939, "bond_order": 0.47, "charge": -0.84, "hydrogen_bonds_accepted": 0}, {"atoms": "Ga6–O7", "group": "OH₂", "length_ang": 2.135, "bond_order": 0.3, "charge": -0.73, "hydrogen_bonds_accepted": 0, "angle_from_the_leaving_atom": 85}, {"atoms": "Ga6–O8", "group": "OH", "length_ang": 1.848, "bond_order": 0.69, "charge": -0.94, "hydrogen_bonds_accepted": 0, "angle_from_the_leaving_atom": 121}, {"atoms": "Ga6–O9", "group": "OH", "length_ang": 1.879, "bond_order": 0.58, "charge": -0.89, "hydrogen_bonds_accepted": 1, "angle_from_the_leaving_atom": 111}, {"atoms": "Ga6–F10", "group": "F", "length_ang": 1.921, "bond_order": 0.45, "charge": -0.65, "hydrogen_bonds_accepted": 1, "angle_from_the_leaving_atom": 90}]}, {"point": "saddle 2", "what": "Between the two ends of its descents, Ga6–O5 breaks.", "unstable_mode_per_cm": "35i", "that_mode_mostly_changes": ["O5–Ga6"], "free_energy_at_25_C_kJ_per_mol": {"ωB97M-V": -59.2, "PBE0-D3(BJ)": -47.3, "r²SCAN-D4": -70.3, "LC-ωPBE-D3(BJ)": -49.1, "ωB97M-V in C-PCM": -85.2}, "energy_without_thermal_terms_by_ωB97M-V_kJ_per_mol": -142.2, "centre": "Ga6", "centre's_charge": 1.38, "centre's_neighbours": [{"atoms": "Ga6–O5", "group": "OH(Sn), which leaves", "length_ang": 3.009, "bond_order": 0.07, "charge": -0.92, "hydrogen_bonds_accepted": 1}, {"atoms": "Ga6–O7", "group": "OH", "length_ang": 1.868, "bond_order": 0.59, "charge": -0.88, "hydrogen_bonds_accepted": 1, "angle_from_the_leaving_atom": 81}, {"atoms": "Ga6–O8", "group": "OH", "length_ang": 1.866, "bond_order": 0.59, "charge": -0.87, "hydrogen_bonds_accepted": 1, "angle_from_the_leaving_atom": 75}, {"atoms": "Ga6–O9", "group": "OH", "length_ang": 1.842, "bond_order": 0.68, "charge": -0.95, "hydrogen_bonds_accepted": 0, "angle_from_the_leaving_atom": 69}, {"atoms": "Ga6–F10", "group": "F", "length_ang": 1.846, "bond_order": 0.54, "charge": -0.66, "hydrogen_bonds_accepted": 0, "angle_from_the_leaving_atom": 172}]}, {"point": "the products' complex", "molecules": "SnH₈O₆ + GaH₃O₃F⁻ + H₂O", "free_energy_at_25_C_kJ_per_mol": {"ωB97M-V": -63.2, "PBE0-D3(BJ)": -51.9, "r²SCAN-D4": -72.6, "LC-ωPBE-D3(BJ)": -51.6, "ωB97M-V in C-PCM": -80.9}, "energy_without_thermal_terms_by_ωB97M-V_kJ_per_mol": -149.7, "centre": "Ga6", "centre's_charge": 1.41, "centre's_neighbours": [{"atoms": "Ga6–O5", "group": "OH(Sn), which leaves", "length_ang": 3.872, "bond_order": 0, "charge": -0.98, "hydrogen_bonds_accepted": 0}, {"atoms": "Ga6–O7", "group": "OH", "length_ang": 1.86, "bond_order": 0.62, "charge": -0.89, "hydrogen_bonds_accepted": 1}, {"atoms": "Ga6–O8", "group": "OH", "length_ang": 1.857, "bond_order": 0.61, "charge": -0.86, "hydrogen_bonds_accepted": 2}, {"atoms": "Ga6–O9", "group": "OH", "length_ang": 1.859, "bond_order": 0.63, "charge": -0.9, "hydrogen_bonds_accepted": 1}, {"atoms": "Ga6–F10", "group": "F", "length_ang": 1.833, "bond_order": 0.57, "charge": -0.64, "hydrogen_bonds_accepted": 0}]}], "barrier": {"at_25_C_kJ_per_mol": {"ωB97M-V": 22.6, "PBE0-D3(BJ)": 21.1, "r²SCAN-D4": 23.8, "LC-ωPBE-D3(BJ)": 19.8, "ωB97M-V in C-PCM": 24.4}, "range_over_the_methods_kJ_per_mol": 4.6, "that_range_as_percent_of_ωB97M-V's_barrier": 20, "by_ωB97M-V_it_runs": "from intermediate 1 to saddle 2", "its_parts_by_ωB97M-V_kJ_per_mol": {"energy_in_a_vacuum": 53.6, "the_continuum": -18.7, "zero_point_energy": -8.7, "thermal_enthalpy": 1.3, "minus_T_times_entropy": -4.9}, "the_same_rise_by_the_structures'_B3LYP-D4_kJ_per_mol": 18.0}, "rates": [{"celsius": 25, "barrier_by_ωB97M-V_kJ_per_mol": 22.6, "log10_of_the_rate_per_second_with_1_mol_per_L_of_etchant": {"ωB97M-V": 8.8, "PBE0-D3(BJ)": 9.1, "r²SCAN-D4": 8.6, "LC-ωPBE-D3(BJ)": 9.3, "ωB97M-V in C-PCM": 8.5}}, {"celsius": 80, "barrier_by_ωB97M-V_kJ_per_mol": 22.1, "log10_of_the_rate_per_second_with_1_mol_per_L_of_etchant": {"ωB97M-V": 9.6, "PBE0-D3(BJ)": 9.6, "r²SCAN-D4": 9.4, "LC-ωPBE-D3(BJ)": 9.8, "ωB97M-V in C-PCM": 9.4}}], "net_reaction": {"about": "That bond's reaction with the neutral reagent, between separate molecules in the continuum with no explicit water, each at 1 mol/L but for water, which is pure. Against eight measured equilibria, ωB97M-V's net reactions are 28 kJ/mol (109%) too favourable for the four in which HF replaces a borate's OH, and 6 (47%) off on average for the rest. Against the NBS tables (Wagman et al., J. Phys. Chem. Ref. Data 11, Suppl. 2, 1982), ωB97M-V in SMD hydrates a lone HF 14 kJ/mol (43%) too weakly, and a water 4 kJ/mol (16%) too strongly, which by itself makes the side with HF too high.", "smiles": "F + [OH][Ga]([OH])(<-[OH2])[O][Sn]([OH])([OH])[OH] >> [OH][Ga]([OH])(<-[OH2])[F] + [OH][Sn]([OH])([OH])[OH]", "free_energy_at_25_C_kJ_per_mol": {"ωB97M-V": -43.5, "PBE0-D3(BJ)": -39.5, "r²SCAN-D4": -41.3, "LC-ωPBE-D3(BJ)": -42.7, "CCSD(T)": -38.8, "ωB97M-V in C-PCM": -36.1}, "energy_without_thermal_terms_by_ωB97M-V_kJ_per_mol": -18.3}, "starts_in_the_search": 11270, "series": ["Ga(OH)₂(H₂O) bound to a metal through O, in which what changes is the group that leaves", "Ga(OH)₂(H₂O)–OSn(OH)₃ with each etchant"], "structures_ang": {"the separate cluster": ["O -2.381 1.336 1.273", "Ga -0.571 1.055 1.256", "O 0.352 1.972 2.545", "O -0.323 -0.885 1.705", "O 0.093 1.187 -0.459", "Sn 0.499 -0.240 -1.719", "O -0.702 -0.440 -3.279", "O 2.225 -0.021 -2.659", "O 0.503 -1.881 -0.553", "H -2.714 1.474 2.173", "H 1.310 1.914 2.405", "H 0.316 -1.042 2.421", "H -0.012 -1.418 0.903", "H -1.635 -0.501 -3.011", "H 2.954 0.146 -2.037", "H 0.086 -2.656 -0.966"], "the reactants' complex": ["O -0.061 -1.399 -2.609", "Sn -0.689 -1.275 -0.688", "O 1.395 -0.922 -0.139", "O -0.557 -3.220 -0.123", "O -1.063 -0.739 1.372", "Ga -0.307 0.722 2.369", "O -0.653 0.571 4.160", "O 1.509 0.665 1.970", "O -1.091 2.082 1.372", "F 2.461 -0.192 -2.244", "O -2.666 -1.521 -1.049", "O 1.068 1.956 -2.321", "O -0.916 0.892 -0.956", "H 0.841 -1.023 -2.685", "H 1.540 -0.305 0.643", "H 0.356 -3.443 0.114", "H -1.586 0.739 4.357", "H 2.038 0.278 2.684", "H -0.611 2.922 1.440", "H -1.187 -1.546 1.898", "H -3.053 -0.707 -1.404", "H 1.673 1.156 -2.364", "H 0.815 2.141 -3.238", "H 1.928 -0.587 -0.954", "H -0.177 1.318 -1.496", "H -1.009 1.439 -0.110"], "saddle 1": ["O -1.842 0.633 1.771", "Sn 0.196 0.581 1.568", "O 0.609 2.499 2.063", "O 0.718 -0.059 3.413", "O -0.159 1.076 -0.482", "Ga 0.105 -0.036 -2.059", "O 0.601 0.913 -3.556", "O -1.656 -0.626 -2.342", "O 0.875 -1.649 -1.511", "F 2.467 0.592 -1.491", "O -0.025 -1.537 0.918", "O -2.598 -1.425 0.103", "O 2.209 0.315 0.850", "H -2.097 0.539 2.702", "H 0.397 3.099 1.331", "H 0.568 -1.013 3.500", "H -0.990 -1.685 0.702", "H -2.204 0.051 -2.766", "H 1.836 -1.522 -1.504", "H -1.013 1.535 -0.554", "H 0.426 -1.687 0.016", "H 1.506 1.226 -3.402", "H -2.328 -1.111 -0.801", "H -2.561 -0.620 0.671", "H 2.360 0.445 -0.242", "H 2.601 -0.536 1.103"], "intermediate 1": ["O 1.406 -1.711 2.338", "Sn 0.544 -1.444 0.508", "O 2.359 -1.135 -0.408", "O 0.370 -3.402 -0.052", "O 0.603 0.715 0.700", "Ga -0.697 1.968 -0.009", "O -1.984 1.226 1.524", "O -0.906 3.642 0.746", "O -1.839 1.120 -1.237", "F 0.549 2.488 -1.376", "O -1.357 -1.275 1.292", "O 1.679 0.347 -2.605", "O -0.400 -1.040 -1.489", "H 0.723 -1.856 3.011", "H 2.765 -1.985 -0.638", "H 0.649 -3.973 0.681", "H -1.730 1.536 2.408", "H -0.363 4.286 0.268", "H -2.705 0.942 -0.843", "H 1.494 1.009 0.450", "H -1.997 -1.788 0.775", "H -1.827 0.223 1.518", "H 1.319 1.170 -2.199", "H 2.118 -0.123 -1.854", "H -1.072 -0.280 -1.425", "H 0.299 -0.659 -2.085"], "saddle 2": ["O 1.494 -2.521 -0.122", "Sn 1.391 -0.543 0.429", "O 0.363 -0.280 -1.493", "O -0.629 -1.068 1.223", "O 0.862 1.413 0.688", "Ga -1.982 2.232 0.141", "O -1.645 1.304 -1.446", "O -2.112 0.983 1.521", "O -0.918 3.703 0.452", "F -3.678 2.940 -0.034", "O 3.199 -0.182 -0.444", "O -0.298 -2.851 -2.054", "O 1.998 -0.841 2.361", "H 1.489 -3.088 0.665", "H 0.032 -1.141 -1.859", "H -1.258 -0.260 1.337", "H -0.436 0.364 -1.469", "H -3.034 0.758 1.716", "H -0.011 3.360 0.517", "H 1.028 1.651 1.613", "H 3.377 0.771 -0.447", "H -1.592 1.903 -2.206", "H 0.384 -2.932 -1.331", "H 0.114 -3.233 -2.843", "H -1.097 -1.710 0.665", "H 2.960 -0.732 2.420"], "the products' complex": ["O 0.035 -2.652 -2.603", "Sn -0.835 -1.633 -1.062", "O -1.603 -0.214 0.531", "O -2.117 -0.626 -2.283", "O 0.484 -2.331 0.309", "Ga 1.619 1.033 1.856", "O 2.473 0.381 0.338", "O 0.360 -0.264 2.279", "O 0.753 2.656 1.589", "F 2.821 1.211 3.228", "O -2.270 -2.972 -0.495", "O -0.880 2.204 -0.469", "O 0.570 0.099 -1.453", "H 0.769 -3.195 -2.277", "H -1.572 0.713 0.183", "H -1.641 -0.232 -3.030", "H -0.949 -0.208 1.296", "H 0.164 -0.327 3.225", "H 1.377 3.386 1.459", "H 0.549 -1.729 1.078", "H -3.051 -2.889 -1.063", "H 3.145 0.997 0.008", "H -0.291 2.512 0.278", "H -1.348 2.981 -0.807", "H 1.347 0.148 -0.808", "H 0.087 0.949 -1.306"]}, "run_times": ["search by a learned potential (OrbMol-v2) plus a model of solvation (26 atoms): 792 s on 32 vCPUs (AMD EPYC).", "convergence of saddles, with the descents to their ends, by B3LYP-D4 in C-PCM water, in PySCF, 2 runs (26 atoms): 739 to 1,042 s each on 16 vCPUs (AMD EPYC, Intel Xeon).", "relaxation of the lowest candidates by B3LYP-D4 in C-PCM water, in PySCF, 3 runs (26 atoms): 418 to 475 s each on 16 vCPUs (AMD EPYC).", "search by a learned potential (OrbMol-v2) plus a model of solvation, 5 runs (10 to 26 atoms): 97 to 1,673 s each on 16 vCPUs (AMD EPYC, Intel Xeon).", "vibrations by B3LYP-D4 in C-PCM water, in PySCF, 5 runs (26 atoms): 562 to 657 s each on 32 vCPUs (AMD EPYC, Intel Xeon).", "def2-TZVPD single points in PySCF, in four functionals in SMD water, and in ωB97M-V also in C-PCM and a vacuum, 5 runs (26 atoms): 611 to 924 s each on 8 vCPUs (AMD EPYC, Intel Xeon).", "relaxation of the lowest candidates by B3LYP-D4 in C-PCM water, in PySCF (16 atoms): 330 s on 8 vCPUs (AMD EPYC).", "vibrations by B3LYP-D4 in C-PCM water, in PySCF (16 atoms): 358 s on 16 vCPUs (Intel Xeon).", "relaxation of the lowest candidates by B3LYP-D4 in C-PCM water, in PySCF, 4 runs (2 to 10 atoms): 12 to 149 s each on 4 vCPUs (AMD EPYC, Intel Xeon).", "vibrations by B3LYP-D4 in C-PCM water, in PySCF, 4 runs (2 to 10 atoms): 7 to 149 s each on 4 vCPUs (AMD EPYC, Intel Xeon).", "search by a learned potential (OrbMol-v2) plus a model of solvation, 3 runs (2 to 9 atoms): 11 to 143 s each on 4 vCPUs (AMD EPYC).", "def2-TZVPD single points in PySCF, in four functionals in SMD water, and in ωB97M-V also in C-PCM and a vacuum, 5 runs (2 to 16 atoms): 11 to 539 s each on 4 vCPUs (AMD EPYC, Intel Xeon)."]}